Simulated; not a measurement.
{"subject": "A step of wet etching: the Si–O bond of SiF₃–OSi(OH)F₂, attacked in water by HF₂⁻, with 3 further water molecules", "context": "The cluster is a free molecule that stands for one site of SiO₂, with no lattice to hold it. The etchant is met in buffered and dilute HF. Clusters and etchants are crossed systematically, so this needn't be a workable etch, and one step's rate isn't a film's etch rate.", "cluster_smiles": "O[Si](F)(F)[O:2][Si:1](F)(F)F", "etchant_smiles": "[F-:3].F", "numbered_atoms": "1 is the centre, 2 leaves it, and 3 or an atom like it attacks. Protons on N, O, S and halogens are free to move, so the names are of the starting forms.", "total_charge": -1, "method": {"search": "A learned potential (OrbMol-v2), with a correction for the solvent that we fitted to DFT, searched at random for the complexes, intermediates and saddles, with protons passing directly or by way of the other molecules. It kept only paths on which the named etchant breaks the named bond, though a water may bind the centre too, and which leave the cluster's other bonds whole. So an attack by another of the molecules, on another bond or on a capping group may be faster. Most of that search ran on a quicker network that we taught to copy the potential, which then refined the lowest. All structures are closed shells, so no path by way of radicals, or of the solid's own electrons and holes, was searched.", "structures_and_vibrations": "B3LYP-D4 in PySCF, in a C-PCM continuum of water with SMD's radii (but at least 2 Å for metals), then converged the lowest candidates, followed each saddle downhill to both its ends by relaxations in short steps, and gave the vibrations, by differences of its forces. Its basis is def2-SVP on H to F, and def2-TZVP on heavier atoms without the main groups' f functions, with diffuse functions on N, chalcogens and halogens. Every structure, vibration and energy here is from DFT or beyond. ", "energies": "Final energies are single points by PySCF, in the def2-TZVPD basis with density fitting, in SMD's continuum of water at 25 °C, with SMD18's radii for Br and I and at least 2 Å for each metal. Elements past Kr have def2's scalar-relativistic core potentials, and there is no other relativity, no spin–orbit coupling and no counterpoise correction. The second continuum is C-PCM, with 1.2 times the van der Waals radii (1.32 Å for H, and at least 2.4 Å for metals) and no surface tensions. The values in a vacuum are on the same structures. There most ions with two or more negative charges don't bind their last electrons, which only the basis holds in. CCSD(T) is a composite estimate of its basis limit in a vacuum, with ωB97M-V's solvation energy added: Hartree–Fock in quadruple zeta, MP2's correlation extrapolated from triple and quadruple zeta (both by PySCF), and Psi4's DLPNO-CCSD(T) less its local MP2 in triple zeta, with its normal cut-offs, but for a tight one on pairs and looser ones on triples. The bases are jun-cc-pV(n+d)Z for H, B to F and Al to Cl, cc-pwCVnZ for the d block, and aug-cc-pwCVnZ less its highest diffuse shell for the heavier p block, with core potentials from Cu on. The d block's outer cores and the heavier p block's d shells are correlated, and other cores are frozen. On 14 small reactions of ours, the local approximation was 0.014 eV (0.6% of their mean size) from canonical CCSD(T) on average, and at most 0.04 eV (3%), and bound every complex a little too weakly.", "charges_and_bond_orders": "Charges, Wiberg's bond orders (both in intrinsic atomic orbitals) and frontier levels are ωB97M-V's in SMD. Atoms are numbered by their lines in that point's own structure, and angles are in degrees.", "free_energies": "A free energy adds to each method's energy the zero-point and thermal terms of a rigid rotor and harmonic oscillator, with Grimme's free-rotor entropy for soft modes, at 1 mol/L. Each state is the lowest arrangement that was found for it, with no symmetry number or entropy of conformers, so values are for one bond. Changes of conformer and of hydrogen bonds, the moves of protons away from an intermediate's centre or within the reactants' and products' complexes, and a metal's uptake of water are all taken to be fast.", "barriers_and_rates": "The barrier is the largest rise in free energy along the path, from the separate reactants, their complex, or any intermediate that is reached before that rise's top. B3LYP-D4, with estimated thermal terms, judges which minima off the path are so reached. But where such a minimum seemed deep enough to raise the barrier, and its way in lay within about 30 kJ/mol of that top, ωB97M-V at 25 °C settles it for all methods. Every method's barrier is along the path that is lowest by ωB97M-V, which needn't be its own lowest. Rates are Eyring's, with no tunnelling or recrossing. The continuum is that of pure water at 25 °C at every temperature, which is a rough stand-in for a hot or concentrated bath, and its own entropy is counted in the energy. Bringing molecules together costs a gas's entropy here, so a barrier from the separate reactants probably grows too fast with temperature, by roughly 15 kJ/mol in 100 K, and these rates give no reliable activation energy."}, "known_errors": "These calculations missed their check against measurements, in every method. On 31 measured rates of molecules in water, ωB97M-V's barriers are 13 kJ/mol (17%) off on average, which is over a hundredfold in rate. It orders 49 of 53 clearly different pairs of molecules' rates rightly, but its differences are about as far off as the measured ones are large. Against 19 etch rates of Si, Ge and their compounds, each taken as one site's barrier, it's 27 kJ/mol (30%) off, and orders only 16 of 21 clear pairs rightly, so it doesn't predict selectivities. Its 22 activation energies are 30 kJ/mol (51%) too low on average. No molecule tested an oxidation, fluoride's attack on Si, or any bond of Si or Ge but Si–O, and nothing tested HfO₂, ZrO₂, a low-k film or any III–V compound but AlN. For Si–O bonds, ωB97M-V's barriers are 13 kJ/mol (19%) too high on average for four methylsiloxanes with H₃O⁺ and OH⁻, but 30 (30%) too low against six etch rates of silica. In our own tests, three new searches in place of the one, with an earlier and less thorough way of following them up, moved 102 barriers by 4 kJ/mol (6%) on average, 13 of them by over 10, and by at most 26. Converging and vibrating the structures again in a triple-zeta basis on every atom moved 21 smaller cases' barriers by 1.2 kJ/mol (1.4%) on average, and by at most 4. The forces leave out the grid's response. Adding it, on a finer grid, moved 34 structures' free energies by 0.3 kJ/mol on average (0.4% of a typical barrier), and by at most 3.", "separate_reactants": {"about": "The zero of every level is the cluster alone at 1 mol/L, and the etchant together with its waters at 1 mol/L, each in the continuum. The etchant's waters are arranged as in a further search, for forms with fewer hydrogen bonds, whose softer vibrations lower the free energy. ", "cluster": {"centre": "Si6", "centre's_charge": 2.18, "centre's_neighbours": [{"atoms": "Si6–O5", "group": "O(Si), which leaves", "length_ang": 1.583, "bond_order": 0.75, "charge": -1.03, "hydrogen_bonds_accepted": 0}, {"atoms": "Si6–F7", "group": "F", "length_ang": 1.579, "bond_order": 0.67, "charge": -0.56, "hydrogen_bonds_accepted": 0, "angle_from_the_leaving_atom": 111}, {"atoms": "Si6–F8", "group": "F", "length_ang": 1.579, "bond_order": 0.67, "charge": -0.56, "hydrogen_bonds_accepted": 0, "angle_from_the_leaving_atom": 111}, {"atoms": "Si6–F9", "group": "F", "length_ang": 1.579, "bond_order": 0.67, "charge": -0.56, "hydrogen_bonds_accepted": 0, "angle_from_the_leaving_atom": 111}], "highest_filled_eV": -12.873, "lowest_empty_eV": 0.439, "imaginary_modes_counted_as_real_per_cm": ["33i", "20i"]}, "etchant_with_its_waters": {"molecules": "HF₂⁻ + 3 H₂O", "highest_filled_eV": -11.33, "imaginary_modes_counted_as_real_per_cm": ["52i"]}}, "mechanism": "associative: the centre takes a new group, and the bond breaks afterwards", "lowest_path_found": [{"point": "the reactants' complex", "molecules": "Si₂O₂F₅⁻ + 2 HF + 3 H₂O", "free_energy_at_25_C_kJ_per_mol": {"ωB97M-V": 21.7, "PBE0-D3(BJ)": 16.9, "r²SCAN-D4": 6.3, "LC-ωPBE-D3(BJ)": 27.2, "ωB97M-V in C-PCM": 15.2}, "energy_without_thermal_terms_by_ωB97M-V_kJ_per_mol": -50.9, "centre": "Si6", "centre's_charge": 2.14, "centre's_neighbours": [{"atoms": "Si6–O5", "group": "O(Si), which leaves", "length_ang": 1.583, "bond_order": 0.77, "charge": -1.02, "hydrogen_bonds_accepted": 0}, {"atoms": "Si6–F7", "group": "F", "length_ang": 1.582, "bond_order": 0.66, "charge": -0.56, "hydrogen_bonds_accepted": 0, "angle_from_the_leaving_atom": 115}, {"atoms": "Si6–F8", "group": "F", "length_ang": 1.593, "bond_order": 0.65, "charge": -0.58, "hydrogen_bonds_accepted": 0, "angle_from_the_leaving_atom": 108}, {"atoms": "Si6–F9", "group": "F", "length_ang": 1.583, "bond_order": 0.66, "charge": -0.56, "hydrogen_bonds_accepted": 0, "angle_from_the_leaving_atom": 114}]}, {"point": "saddle 1", "what": "Between the two ends of its descents, Si6–F11 forms, H15 moves from F10 to O1 and H16 moves from F11 to O12.", "unstable_mode_per_cm": "122i", "that_mode_mostly_changes": ["Si6–F11", "O12–H16", "F11–H16", "F10–H15", "O1–H15"], "free_energy_at_25_C_kJ_per_mol": {"ωB97M-V": 22.1, "PBE0-D3(BJ)": 17.7, "r²SCAN-D4": 4.2, "LC-ωPBE-D3(BJ)": 27.2, "ωB97M-V in C-PCM": 16.6}, "energy_without_thermal_terms_by_ωB97M-V_kJ_per_mol": -50.5, "centre": "Si6", "centre's_charge": 2.12, "centre's_neighbours": [{"atoms": "Si6–O5", "group": "O(Si), which leaves", "length_ang": 1.592, "bond_order": 0.76, "charge": -1.02, "hydrogen_bonds_accepted": 0}, {"atoms": "Si6–F7", "group": "F", "length_ang": 1.584, "bond_order": 0.66, "charge": -0.56, "hydrogen_bonds_accepted": 0, "angle_from_the_leaving_atom": 117}, {"atoms": "Si6–F8", "group": "F", "length_ang": 1.601, "bond_order": 0.63, "charge": -0.59, "hydrogen_bonds_accepted": 0, "angle_from_the_leaving_atom": 105}, {"atoms": "Si6–F9", "group": "F", "length_ang": 1.585, "bond_order": 0.66, "charge": -0.57, "hydrogen_bonds_accepted": 0, "angle_from_the_leaving_atom": 116}, {"atoms": "Si6–F11", "group": "FH", "length_ang": 2.506, "bond_order": 0.12, "charge": -0.59, "hydrogen_bonds_accepted": 0, "angle_from_the_leaving_atom": 79}], "other_changing_bonds": [{"atoms": "O1–H15", "length_ang": 1.155, "bond_order": 0.47}, {"atoms": "F10–H15", "length_ang": 1.19, "bond_order": 0.36}, {"atoms": "F11–H16", "length_ang": 1.104, "bond_order": 0.44}, {"atoms": "O12–H16", "length_ang": 1.251, "bond_order": 0.38}]}, {"point": "intermediate 1", "what": "an adduct", "molecules": "Si₂HO₂F₆⁻ + HF + 3 H₂O", "free_energy_at_25_C_kJ_per_mol": {"ωB97M-V": -38.2, "PBE0-D3(BJ)": -38.1, "r²SCAN-D4": -46.3, "LC-ωPBE-D3(BJ)": -32.9, "ωB97M-V in C-PCM": -40.0}, "energy_without_thermal_terms_by_ωB97M-V_kJ_per_mol": -117.6, "centre": "Si6", "centre's_charge": 2.06, "centre's_neighbours": [{"atoms": "Si6–O5", "group": "O(Si), which leaves", "length_ang": 1.662, "bond_order": 0.65, "charge": -1.03, "hydrogen_bonds_accepted": 0}, {"atoms": "Si6–F7", "group": "F", "length_ang": 1.628, "bond_order": 0.61, "charge": -0.59, "hydrogen_bonds_accepted": 0, "angle_from_the_leaving_atom": 120}, {"atoms": "Si6–F8", "group": "F", "length_ang": 1.637, "bond_order": 0.59, "charge": -0.59, "hydrogen_bonds_accepted": 0, "angle_from_the_leaving_atom": 119}, {"atoms": "Si6–F9", "group": "F", "length_ang": 1.686, "bond_order": 0.53, "charge": -0.63, "hydrogen_bonds_accepted": 0, "angle_from_the_leaving_atom": 92}, {"atoms": "Si6–F11", "group": "F", "length_ang": 1.702, "bond_order": 0.5, "charge": -0.61, "hydrogen_bonds_accepted": 1, "angle_from_the_leaving_atom": 90}], "imaginary_modes_counted_as_real_per_cm": ["10i"]}, {"point": "saddle 2", "what": "Between the two ends of its descents, Si6–F11 forms and H17 moves from F11 to O14.", "unstable_mode_per_cm": "47i", "that_mode_mostly_changes": ["Si6–F11"], "free_energy_at_25_C_kJ_per_mol": {"ωB97M-V": -15.3, "PBE0-D3(BJ)": -8.1, "r²SCAN-D4": -20.4, "LC-ωPBE-D3(BJ)": -5.7, "ωB97M-V in C-PCM": -17.0}, "energy_without_thermal_terms_by_ωB97M-V_kJ_per_mol": -104.7, "centre": "Si6", "centre's_charge": 2.04, "centre's_neighbours": [{"atoms": "Si6–O5", "group": "O(Si), which leaves", "length_ang": 1.689, "bond_order": 0.61, "charge": -1.03, "hydrogen_bonds_accepted": 0}, {"atoms": "Si6–F7", "group": "F", "length_ang": 1.69, "bond_order": 0.51, "charge": -0.6, "hydrogen_bonds_accepted": 1, "angle_from_the_leaving_atom": 88}, {"atoms": "Si6–F8", "group": "F", "length_ang": 1.631, "bond_order": 0.58, "charge": -0.61, "hydrogen_bonds_accepted": 0, "angle_from_the_leaving_atom": 105}, {"atoms": "Si6–F9", "group": "F", "length_ang": 1.651, "bond_order": 0.58, "charge": -0.61, "hydrogen_bonds_accepted": 0, "angle_from_the_leaving_atom": 152}, {"atoms": "Si6–F10", "group": "F", "length_ang": 1.677, "bond_order": 0.54, "charge": -0.63, "hydrogen_bonds_accepted": 0, "angle_from_the_leaving_atom": 90}, {"atoms": "Si6–F11", "group": "FH", "length_ang": 2.679, "bond_order": 0.08, "charge": -0.55, "hydrogen_bonds_accepted": 0, "angle_from_the_leaving_atom": 78}], "other_changing_bonds": [{"atoms": "F11–H17", "length_ang": 1.006, "bond_order": 0.56}, {"atoms": "O14–H17", "length_ang": 1.432, "bond_order": 0.25}]}, {"point": "intermediate 2", "what": "an adduct", "molecules": "Si₂HO₂F₇²⁻ + H₃O⁺ + 2 H₂O", "free_energy_at_25_C_kJ_per_mol": {"ωB97M-V": -42.2, "PBE0-D3(BJ)": -31.1, "r²SCAN-D4": -48.2, "LC-ωPBE-D3(BJ)": -33.5, "ωB97M-V in C-PCM": -31.9}, "energy_without_thermal_terms_by_ωB97M-V_kJ_per_mol": -139.0, "centre": "Si6", "centre's_charge": 1.99, "centre's_neighbours": [{"atoms": "Si6–O5", "group": "O(Si), which leaves", "length_ang": 1.756, "bond_order": 0.52, "charge": -1.04, "hydrogen_bonds_accepted": 0}, {"atoms": "Si6–F7", "group": "F", "length_ang": 1.698, "bond_order": 0.51, "charge": -0.65, "hydrogen_bonds_accepted": 0, "angle_from_the_leaving_atom": 92}, {"atoms": "Si6–F8", "group": "F", "length_ang": 1.696, "bond_order": 0.51, "charge": -0.66, "hydrogen_bonds_accepted": 0, "angle_from_the_leaving_atom": 91}, {"atoms": "Si6–F9", "group": "F", "length_ang": 1.758, "bond_order": 0.44, "charge": -0.6, "hydrogen_bonds_accepted": 1, "angle_from_the_leaving_atom": 88}, {"atoms": "Si6–F10", "group": "F", "length_ang": 1.736, "bond_order": 0.46, "charge": -0.62, "hydrogen_bonds_accepted": 1, "angle_from_the_leaving_atom": 90}, {"atoms": "Si6–F11", "group": "F", "length_ang": 1.697, "bond_order": 0.52, "charge": -0.65, "hydrogen_bonds_accepted": 0, "angle_from_the_leaving_atom": 176}]}, {"point": "saddle 3", "what": "Between the two ends of its descents, Si6–O5 breaks and H20 moves from O12 to O5.", "unstable_mode_per_cm": "46i", "that_mode_mostly_changes": ["O5–Si6"], "free_energy_at_25_C_kJ_per_mol": {"ωB97M-V": -40.0, "PBE0-D3(BJ)": -31.4, "r²SCAN-D4": -45.2, "LC-ωPBE-D3(BJ)": -27.9, "ωB97M-V in C-PCM": -40.4}, "energy_without_thermal_terms_by_ωB97M-V_kJ_per_mol": -122.4, "centre": "Si6", "centre's_charge": 2.09, "centre's_neighbours": [{"atoms": "Si6–O5", "group": "OH(Si), which leaves", "length_ang": 3.094, "bond_order": 0.04, "charge": -0.93, "hydrogen_bonds_accepted": 0}, {"atoms": "Si6–F7", "group": "F", "length_ang": 1.62, "bond_order": 0.6, "charge": -0.6, "hydrogen_bonds_accepted": 0, "angle_from_the_leaving_atom": 180}, {"atoms": "Si6–F8", "group": "F", "length_ang": 1.687, "bond_order": 0.53, "charge": -0.6, "hydrogen_bonds_accepted": 1, "angle_from_the_leaving_atom": 86}, {"atoms": "Si6–F9", "group": "F", "length_ang": 1.632, "bond_order": 0.6, "charge": -0.6, "hydrogen_bonds_accepted": 0, "angle_from_the_leaving_atom": 70}, {"atoms": "Si6–F10", "group": "F", "length_ang": 1.635, "bond_order": 0.59, "charge": -0.59, "hydrogen_bonds_accepted": 0, "angle_from_the_leaving_atom": 69}, {"atoms": "Si6–F11", "group": "F", "length_ang": 1.689, "bond_order": 0.53, "charge": -0.61, "hydrogen_bonds_accepted": 1, "angle_from_the_leaving_atom": 86}], "other_imaginary_modes_counted_as_real_per_cm": ["7i"]}, {"point": "the products' complex", "molecules": "SiH₂OF₅⁻ + SiH₂O₂F₂ + 2 H₂O", "free_energy_at_25_C_kJ_per_mol": {"ωB97M-V": -57.2, "PBE0-D3(BJ)": -46.2, "r²SCAN-D4": -61.6, "LC-ωPBE-D3(BJ)": -46.8, "ωB97M-V in C-PCM": -54.1}, "energy_without_thermal_terms_by_ωB97M-V_kJ_per_mol": -150.6, "centre": "Si6", "centre's_charge": 2.01, "centre's_neighbours": [{"atoms": "Si6–O5", "group": "OH(Si), which leaves", "length_ang": 3.911, "bond_order": 0, "charge": -0.92, "hydrogen_bonds_accepted": 1}, {"atoms": "Si6–F7", "group": "F", "length_ang": 1.678, "bond_order": 0.53, "charge": -0.65, "hydrogen_bonds_accepted": 0}, {"atoms": "Si6–F8", "group": "F", "length_ang": 1.678, "bond_order": 0.53, "charge": -0.65, "hydrogen_bonds_accepted": 0}, {"atoms": "Si6–F9", "group": "F", "length_ang": 1.729, "bond_order": 0.47, "charge": -0.6, "hydrogen_bonds_accepted": 1}, {"atoms": "Si6–F10", "group": "F", "length_ang": 1.728, "bond_order": 0.47, "charge": -0.6, "hydrogen_bonds_accepted": 1}, {"atoms": "Si6–F11", "group": "F", "length_ang": 1.676, "bond_order": 0.54, "charge": -0.64, "hydrogen_bonds_accepted": 0}, {"atoms": "Si6–O14", "group": "OH₂", "length_ang": 1.86, "bond_order": 0.42, "charge": -0.71, "hydrogen_bonds_accepted": 0}], "imaginary_modes_counted_as_real_per_cm": ["12i"]}], "barrier": {"at_25_C_kJ_per_mol": {"ωB97M-V": 25.6, "PBE0-D3(BJ)": 30.1, "r²SCAN-D4": 25.9, "LC-ωPBE-D3(BJ)": 30.5, "ωB97M-V in C-PCM": 28.2}, "range_over_the_methods_kJ_per_mol": 4.9, "that_range_as_percent_of_ωB97M-V's_barrier": 19, "by_ωB97M-V_it_runs": "from intermediate 6, a side well that is reached more easily than that top, to saddle 1", "its_parts_by_ωB97M-V_kJ_per_mol": {"energy_in_a_vacuum": 16.9, "the_continuum": 20.6, "zero_point_energy": -11.5, "thermal_enthalpy": 0.7, "minus_T_times_entropy": -1.2}, "the_same_rise_by_the_structures'_B3LYP-D4_kJ_per_mol": 22.6}, "rates": [{"celsius": 25, "barrier_by_ωB97M-V_kJ_per_mol": 25.6, "log10_of_the_rate_per_second_with_1_mol_per_L_of_etchant": {"ωB97M-V": 8.3, "PBE0-D3(BJ)": 7.5, "r²SCAN-D4": 8.3, "LC-ωPBE-D3(BJ)": 7.5, "ωB97M-V in C-PCM": 7.9}, "log10_of_the_dilute_rate_constant_from_the_separate_reactants_by_ωB97M-V_L_per_mol_s": 8.9}, {"celsius": 80, "barrier_by_ωB97M-V_kJ_per_mol": 35.8, "log10_of_the_rate_per_second_with_1_mol_per_L_of_etchant": {"ωB97M-V": 7.6, "PBE0-D3(BJ)": 8.2, "r²SCAN-D4": 8.8, "LC-ωPBE-D3(BJ)": 6.8, "ωB97M-V in C-PCM": 8.4}}], "another_path": {"mechanism": "associative: the centre takes a new group, and the bond breaks afterwards", "points": ["the reactants' complex", {"point": "held point 1", "what": "No lower saddle was found for this part, in which Si6–O14 forms, H15 moves from F11 to O1, H17 moves from O14 to F10 and H21 moves from F10 to O12. In its place this is the structure relaxed with Si6–O14 held apart, from which DFT falls to the bonded side when it's let go.", "force_left_on_that_bond_eV_per_ang": 0.09, "free_energy_at_25_C_kJ_per_mol": {"ωB97M-V": 31.7, "PBE0-D3(BJ)": 26.0, "r²SCAN-D4": 17.5, "LC-ωPBE-D3(BJ)": 35.4, "ωB97M-V in C-PCM": 25.7}, "energy_without_thermal_terms_by_ωB97M-V_kJ_per_mol": -39.4, "centre": "Si6", "centre's_charge": 2.15, "centre's_neighbours": [{"atoms": "Si6–O5", "group": "O(Si), which leaves", "length_ang": 1.58, "bond_order": 0.78, "charge": -1.02, "hydrogen_bonds_accepted": 0}, {"atoms": "Si6–F7", "group": "F", "length_ang": 1.585, "bond_order": 0.66, "charge": -0.57, "hydrogen_bonds_accepted": 0, "angle_from_the_leaving_atom": 110}, {"atoms": "Si6–F8", "group": "F", "length_ang": 1.582, "bond_order": 0.66, "charge": -0.56, "hydrogen_bonds_accepted": 0, "angle_from_the_leaving_atom": 113}, {"atoms": "Si6–F9", "group": "F", "length_ang": 1.582, "bond_order": 0.66, "charge": -0.56, "hydrogen_bonds_accepted": 0, "angle_from_the_leaving_atom": 113}, {"atoms": "Si6–O14", "group": "OH₂", "length_ang": 3.367, "bond_order": 0, "charge": -0.82, "hydrogen_bonds_accepted": 0, "angle_from_the_leaving_atom": 73}]}, {"point": "intermediate 3", "what": "an adduct", "molecules": "Si₂H₂O₃F₅⁻ + 2 HF + 2 H₂O", "free_energy_at_25_C_kJ_per_mol": {"ωB97M-V": -17.2, "PBE0-D3(BJ)": -21.5, "r²SCAN-D4": -29.2, "LC-ωPBE-D3(BJ)": -16.9, "ωB97M-V in C-PCM": -22.1}, "energy_without_thermal_terms_by_ωB97M-V_kJ_per_mol": -96.7, "centre": "Si6", "centre's_charge": 2.02, "centre's_neighbours": [{"atoms": "Si6–O5", "group": "O(Si), which leaves", "length_ang": 1.667, "bond_order": 0.64, "charge": -1.03, "hydrogen_bonds_accepted": 0}, {"atoms": "Si6–F7", "group": "F", "length_ang": 1.711, "bond_order": 0.48, "charge": -0.61, "hydrogen_bonds_accepted": 1, "angle_from_the_leaving_atom": 90}, {"atoms": "Si6–F8", "group": "F", "length_ang": 1.702, "bond_order": 0.51, "charge": -0.64, "hydrogen_bonds_accepted": 0, "angle_from_the_leaving_atom": 92}, {"atoms": "Si6–F9", "group": "F", "length_ang": 1.634, "bond_order": 0.6, "charge": -0.6, "hydrogen_bonds_accepted": 0, "angle_from_the_leaving_atom": 117}, {"atoms": "Si6–O13", "group": "OH", "length_ang": 1.671, "bond_order": 0.69, "charge": -0.87, "hydrogen_bonds_accepted": 1, "angle_from_the_leaving_atom": 121}]}, {"point": "saddle 4", "what": "Between the two ends of its descents, Si6–F10 forms, H16 moves from F10 to O12, H17 moves from O12 to F11 and H21 moves from O14 to O13.", "unstable_mode_per_cm": "84i", "that_mode_mostly_changes": ["Si6–F10"], "free_energy_at_25_C_kJ_per_mol": {"ωB97M-V": 14.7, "PBE0-D3(BJ)": 15.6, "r²SCAN-D4": -1.3, "LC-ωPBE-D3(BJ)": 16.2, "ωB97M-V in C-PCM": 16.6}, "energy_without_thermal_terms_by_ωB97M-V_kJ_per_mol": -70.8, "centre": "Si6", "centre's_charge": 1.99, "centre's_neighbours": [{"atoms": "Si6–O5", "group": "O(Si), which leaves", "length_ang": 1.704, "bond_order": 0.57, "charge": -1.03, "hydrogen_bonds_accepted": 0}, {"atoms": "Si6–F7", "group": "F", "length_ang": 1.65, "bond_order": 0.56, "charge": -0.62, "hydrogen_bonds_accepted": 0, "angle_from_the_leaving_atom": 99}, {"atoms": "Si6–F8", "group": "F", "length_ang": 1.674, "bond_order": 0.55, "charge": -0.62, "hydrogen_bonds_accepted": 0, "angle_from_the_leaving_atom": 91}, {"atoms": "Si6–F9", "group": "F", "length_ang": 1.676, "bond_order": 0.54, "charge": -0.63, "hydrogen_bonds_accepted": 0, "angle_from_the_leaving_atom": 165}, {"atoms": "Si6–F10", "group": "FH", "length_ang": 2.311, "bond_order": 0.16, "charge": -0.53, "hydrogen_bonds_accepted": 0, "angle_from_the_leaving_atom": 84}, {"atoms": "Si6–O13", "group": "OH", "length_ang": 1.736, "bond_order": 0.57, "charge": -0.83, "hydrogen_bonds_accepted": 1, "angle_from_the_leaving_atom": 87}], "other_changing_bonds": [{"atoms": "F10–H16", "length_ang": 1.049, "bond_order": 0.5}, {"atoms": "O12–H16", "length_ang": 1.338, "bond_order": 0.31}, {"atoms": "O13–H21", "length_ang": 1.365, "bond_order": 0.28}, {"atoms": "O14–H21", "length_ang": 1.087, "bond_order": 0.55}]}, {"point": "intermediate 4", "what": "an adduct", "molecules": "Si₂H₃O₃F₆⁻ + HF + 2 H₂O", "free_energy_at_25_C_kJ_per_mol": {"ωB97M-V": -37.3, "PBE0-D3(BJ)": -29.0, "r²SCAN-D4": -45.0, "LC-ωPBE-D3(BJ)": -32.0, "ωB97M-V in C-PCM": -34.6}, "energy_without_thermal_terms_by_ωB97M-V_kJ_per_mol": -128.6, "centre": "Si6", "centre's_charge": 1.99, "centre's_neighbours": [{"atoms": "Si6–O5", "group": "O(Si), which leaves", "length_ang": 1.729, "bond_order": 0.54, "charge": -1.04, "hydrogen_bonds_accepted": 0}, {"atoms": "Si6–F7", "group": "F", "length_ang": 1.73, "bond_order": 0.47, "charge": -0.6, "hydrogen_bonds_accepted": 1, "angle_from_the_leaving_atom": 89}, {"atoms": "Si6–F8", "group": "F", "length_ang": 1.676, "bond_order": 0.54, "charge": -0.64, "hydrogen_bonds_accepted": 0, "angle_from_the_leaving_atom": 95}, {"atoms": "Si6–F9", "group": "F", "length_ang": 1.687, "bond_order": 0.52, "charge": -0.64, "hydrogen_bonds_accepted": 0, "angle_from_the_leaving_atom": 172}, {"atoms": "Si6–F10", "group": "F", "length_ang": 1.689, "bond_order": 0.52, "charge": -0.64, "hydrogen_bonds_accepted": 0, "angle_from_the_leaving_atom": 92}, {"atoms": "Si6–O13", "group": "OH₂", "length_ang": 1.916, "bond_order": 0.38, "charge": -0.7, "hydrogen_bonds_accepted": 0, "angle_from_the_leaving_atom": 87}]}, {"point": "saddle 5", "what": "Between the two ends of its descents, Si6–O13 breaks.", "unstable_mode_per_cm": "61i", "that_mode_mostly_changes": ["Si6–O13"], "free_energy_at_25_C_kJ_per_mol": {"ωB97M-V": -18.1, "PBE0-D3(BJ)": -13.6, "r²SCAN-D4": -25.9, "LC-ωPBE-D3(BJ)": -11.5, "ωB97M-V in C-PCM": -20.5}, "energy_without_thermal_terms_by_ωB97M-V_kJ_per_mol": -99.4, "centre": "Si6", "centre's_charge": 2.05, "centre's_neighbours": [{"atoms": "Si6–O5", "group": "O(Si), which leaves", "length_ang": 1.701, "bond_order": 0.6, "charge": -1.02, "hydrogen_bonds_accepted": 1}, {"atoms": "Si6–F7", "group": "F", "length_ang": 1.645, "bond_order": 0.59, "charge": -0.6, "hydrogen_bonds_accepted": 0, "angle_from_the_leaving_atom": 144}, {"atoms": "Si6–F8", "group": "F", "length_ang": 1.627, "bond_order": 0.59, "charge": -0.6, "hydrogen_bonds_accepted": 0, "angle_from_the_leaving_atom": 108}, {"atoms": "Si6–F9", "group": "F", "length_ang": 1.67, "bond_order": 0.54, "charge": -0.63, "hydrogen_bonds_accepted": 0, "angle_from_the_leaving_atom": 88}, {"atoms": "Si6–F10", "group": "F", "length_ang": 1.689, "bond_order": 0.53, "charge": -0.63, "hydrogen_bonds_accepted": 0, "angle_from_the_leaving_atom": 89}, {"atoms": "Si6–O13", "group": "OH₂", "length_ang": 3.021, "bond_order": 0.04, "charge": -0.67, "hydrogen_bonds_accepted": 1, "angle_from_the_leaving_atom": 74}]}, "intermediate 1", "saddle 2", "intermediate 2", "saddle 3", "the products' complex"], "barrier_at_25_C_kJ_per_mol": {"ωB97M-V": 35.2, "PBE0-D3(BJ)": 37.2, "r²SCAN-D4": 32.8, "LC-ωPBE-D3(BJ)": 38.7, "ωB97M-V in C-PCM": 38.6}}, "other_minima": [{"point": "intermediate 5", "what": "an adduct", "molecules": "Si₂H₂O₂F₇⁻ + 3 H₂O", "free_energy_at_25_C_kJ_per_mol": {"ωB97M-V": -49.7, "PBE0-D3(BJ)": -38.9, "r²SCAN-D4": -58.9, "LC-ωPBE-D3(BJ)": -39.6, "ωB97M-V in C-PCM": -47.0}, "energy_without_thermal_terms_by_ωB97M-V_kJ_per_mol": -137.0, "centre": "Si6", "centre's_charge": 2.01, "centre's_neighbours": [{"atoms": "Si6–O5", "group": "OH(Si), which leaves", "length_ang": 1.941, "bond_order": 0.35, "charge": -0.88, "hydrogen_bonds_accepted": 0}, {"atoms": "Si6–F7", "group": "F", "length_ang": 1.667, "bond_order": 0.55, "charge": -0.63, "hydrogen_bonds_accepted": 0, "angle_from_the_leaving_atom": 177}, {"atoms": "Si6–F8", "group": "F", "length_ang": 1.689, "bond_order": 0.51, "charge": -0.62, "hydrogen_bonds_accepted": 0, "angle_from_the_leaving_atom": 84}, {"atoms": "Si6–F9", "group": "F", "length_ang": 1.676, "bond_order": 0.53, "charge": -0.64, "hydrogen_bonds_accepted": 0, "angle_from_the_leaving_atom": 88}, {"atoms": "Si6–F10", "group": "F", "length_ang": 1.733, "bond_order": 0.46, "charge": -0.59, "hydrogen_bonds_accepted": 2, "angle_from_the_leaving_atom": 87}, {"atoms": "Si6–F11", "group": "F", "length_ang": 1.672, "bond_order": 0.53, "charge": -0.64, "hydrogen_bonds_accepted": 0, "angle_from_the_leaving_atom": 87}]}, {"point": "intermediate 6", "what": "an adduct", "molecules": "Si₂H₃O₃F₅ + HF₂⁻ + 2 H₂O", "free_energy_at_25_C_kJ_per_mol": {"ωB97M-V": -3.5, "PBE0-D3(BJ)": -8.6, "r²SCAN-D4": -15.3, "LC-ωPBE-D3(BJ)": -3.3, "ωB97M-V in C-PCM": -11.6}, "energy_without_thermal_terms_by_ωB97M-V_kJ_per_mol": -88.1, "centre": "Si6", "centre's_charge": 2.05, "centre's_neighbours": [{"atoms": "Si6–O5", "group": "O(Si), which leaves", "length_ang": 1.648, "bond_order": 0.66, "charge": -1.03, "hydrogen_bonds_accepted": 0}, {"atoms": "Si6–F7", "group": "F", "length_ang": 1.624, "bond_order": 0.61, "charge": -0.59, "hydrogen_bonds_accepted": 0, "angle_from_the_leaving_atom": 118}, {"atoms": "Si6–F8", "group": "F", "length_ang": 1.671, "bond_order": 0.55, "charge": -0.62, "hydrogen_bonds_accepted": 0, "angle_from_the_leaving_atom": 94}, {"atoms": "Si6–F9", "group": "F", "length_ang": 1.624, "bond_order": 0.61, "charge": -0.59, "hydrogen_bonds_accepted": 0, "angle_from_the_leaving_atom": 119}, {"atoms": "Si6–O14", "group": "OH₂", "length_ang": 1.828, "bond_order": 0.46, "charge": -0.74, "hydrogen_bonds_accepted": 0, "angle_from_the_leaving_atom": 90}]}], "ways_into_side_wells": [{"from": "the reactants' complex", "to": "intermediate 6", "point": "held point 2", "what": "No lower saddle was found for this part, in which Si6–O14 forms. In its place this is the structure relaxed with Si6–O14 held apart, from which DFT falls to the bonded side when it's let go.", "force_left_on_that_bond_eV_per_ang": 0.06, "free_energy_at_25_C_kJ_per_mol": {"ωB97M-V": 20.7, "PBE0-D3(BJ)": 17.5, "r²SCAN-D4": 12.0, "LC-ωPBE-D3(BJ)": 24.8, "ωB97M-V in C-PCM": 17.5}, "energy_without_thermal_terms_by_ωB97M-V_kJ_per_mol": -53.6, "note": "By ωB97M-V, with the thermal terms, it lies under a neighbouring minimum, and so is no barrier from that side.", "centre": "Si6", "centre's_charge": 2.16, "centre's_neighbours": [{"atoms": "Si6–O5", "group": "O(Si), which leaves", "length_ang": 1.584, "bond_order": 0.76, "charge": -1.02, "hydrogen_bonds_accepted": 0}, {"atoms": "Si6–F7", "group": "F", "length_ang": 1.579, "bond_order": 0.67, "charge": -0.56, "hydrogen_bonds_accepted": 0, "angle_from_the_leaving_atom": 112}, {"atoms": "Si6–F8", "group": "F", "length_ang": 1.584, "bond_order": 0.66, "charge": -0.57, "hydrogen_bonds_accepted": 0, "angle_from_the_leaving_atom": 110}, {"atoms": "Si6–F9", "group": "F", "length_ang": 1.58, "bond_order": 0.67, "charge": -0.56, "hydrogen_bonds_accepted": 0, "angle_from_the_leaving_atom": 113}, {"atoms": "Si6–O14", "group": "OH₂", "length_ang": 3.368, "bond_order": 0, "charge": -0.86, "hydrogen_bonds_accepted": 0, "angle_from_the_leaving_atom": 76}]}, {"from": "intermediate 2", "to": "intermediate 5", "point": "saddle 6", "what": "Between the two ends of its descents, H20 moves from O12 to O5.", "unstable_mode_per_cm": "290i", "that_mode_mostly_changes": ["O12–H20", "O5–H20"], "free_energy_at_25_C_kJ_per_mol": {"ωB97M-V": -49.4, "PBE0-D3(BJ)": -39.1, "r²SCAN-D4": -59.9, "LC-ωPBE-D3(BJ)": -39.8, "ωB97M-V in C-PCM": -46.2}, "energy_without_thermal_terms_by_ωB97M-V_kJ_per_mol": -133.6, "note": "By ωB97M-V, with the thermal terms, it lies under a neighbouring minimum, and so is no barrier from that side.", "centre": "Si6", "centre's_charge": 2.01, "centre's_neighbours": [{"atoms": "Si6–O5", "group": "OH(Si), which leaves", "length_ang": 1.922, "bond_order": 0.37, "charge": -0.9, "hydrogen_bonds_accepted": 0}, {"atoms": "Si6–F7", "group": "F", "length_ang": 1.671, "bond_order": 0.54, "charge": -0.64, "hydrogen_bonds_accepted": 0, "angle_from_the_leaving_atom": 178}, {"atoms": "Si6–F8", "group": "F", "length_ang": 1.679, "bond_order": 0.53, "charge": -0.64, "hydrogen_bonds_accepted": 0, "angle_from_the_leaving_atom": 88}, {"atoms": "Si6–F9", "group": "F", "length_ang": 1.693, "bond_order": 0.5, "charge": -0.61, "hydrogen_bonds_accepted": 1, "angle_from_the_leaving_atom": 88}, {"atoms": "Si6–F10", "group": "F", "length_ang": 1.71, "bond_order": 0.49, "charge": -0.61, "hydrogen_bonds_accepted": 1, "angle_from_the_leaving_atom": 87}, {"atoms": "Si6–F11", "group": "F", "length_ang": 1.692, "bond_order": 0.5, "charge": -0.62, "hydrogen_bonds_accepted": 0, "angle_from_the_leaving_atom": 85}], "other_changing_bonds": [{"atoms": "O5–H20", "length_ang": 1.146, "bond_order": 0.47}, {"atoms": "O12–H20", "length_ang": 1.283, "bond_order": 0.35}]}], "net_reaction": {"about": "That bond's reaction with the neutral reagent, between separate molecules in the continuum with no explicit water, each at 1 mol/L but for water, which is pure. Against eight measured equilibria, ωB97M-V's net reactions are 28 kJ/mol (109%) too favourable for the four in which HF replaces a borate's OH, and 6 (47%) off on average for the rest. Against the NBS tables (Wagman et al., J. Phys. Chem. Ref. Data 11, Suppl. 2, 1982), ωB97M-V in SMD hydrates a lone HF 14 kJ/mol (43%) too weakly, and a water 4 kJ/mol (16%) too strongly, which by itself makes the side with HF too high.", "smiles": "F + O[Si](F)(F)O[Si](F)(F)F >> F[Si](F)(F)F + O[Si](O)(F)F", "free_energy_at_25_C_kJ_per_mol": {"ωB97M-V": -22.8, "PBE0-D3(BJ)": -21.1, "r²SCAN-D4": -25.5, "LC-ωPBE-D3(BJ)": -19.1, "CCSD(T)": -21.7, "ωB97M-V in C-PCM": -19.7}, "energy_without_thermal_terms_by_ωB97M-V_kJ_per_mol": -14.1}, "other_saddles_or_held_points": {"about": "These are the structures' own B3LYP-D4 energies, with no thermal terms, above the reactants' complex. None is on the paths above.", "list": [{"between": ["the products' complex", "intermediate 5"], "is_a_saddle": true, "energy_kJ_per_mol": -41.4, "changing_bonds_ang": ["O–Si 2.94"]}, {"between": ["intermediate 4", "an adduct"], "is_a_saddle": true, "energy_kJ_per_mol": -35.2, "changing_bonds_ang": ["O–H 1.16", "O–H 1.27"]}, {"between": ["the products' complex", "an adduct"], "is_a_saddle": true, "energy_kJ_per_mol": -26.3, "changing_bonds_ang": ["O–Si 2.90", "F–H 1.07", "O–H 1.29"]}, {"between": ["the products' complex", "intermediate 4"], "is_a_saddle": true, "energy_kJ_per_mol": -20.9, "changing_bonds_ang": ["O–Si 3.02", "F–H 1.08", "O–H 1.28"]}, {"between": ["intermediate 6", "intermediate 4"], "is_a_saddle": true, "energy_kJ_per_mol": -10.7, "changing_bonds_ang": ["Si–F 2.91", "F–H 1.01", "O–H 1.43"]}]}, "starts_in_the_search": 8841, "series": ["SiF₃ bound to another Si through O, in which what changes is the group that leaves", "SiF₃–OSi(OH)F₂ with each etchant"], "structures_ang": {"the separate cluster": ["O -0.432 1.867 -1.147", "Si -0.924 0.371 -0.871", "F -2.399 0.310 -0.282", "F -0.963 -0.514 -2.192", "O 0.076 -0.316 0.177", "Si 1.107 -0.892 1.232", "F 1.940 -2.084 0.618", "F 0.362 -1.435 2.514", "F 2.125 0.220 1.701", "H -0.892 2.473 -1.750"], "the reactants' complex": ["O 1.162 -1.250 -0.696", "Si 0.548 -2.241 0.353", "F -0.569 -3.219 -0.251", "F 1.643 -3.253 0.945", "O -0.086 -1.538 1.678", "Si -0.894 -0.436 2.477", "F -0.842 1.022 1.866", "F -0.220 -0.290 3.912", "F -2.393 -0.838 2.788", "F 0.383 -0.691 -2.835", "F -2.211 -0.545 0.043", "O -1.484 0.876 -1.748", "O 0.031 2.822 -0.665", "O 2.008 1.178 0.237", "H 0.756 -0.981 -1.835", "H -1.896 0.077 -0.721", "H -0.952 1.630 -1.369", "H -0.831 0.337 -2.258", "H 0.393 3.416 -1.340", "H 0.804 2.285 -0.349", "H 2.895 1.349 -0.114", "H 1.756 0.289 -0.116"], "saddle 1": ["O 1.148 -1.261 -0.735", "Si 0.545 -2.239 0.342", "F -0.572 -3.225 -0.240", "F 1.669 -3.234 0.906", "O -0.042 -1.520 1.676", "Si -0.957 -0.434 2.395", "F -0.878 1.052 1.850", "F -0.335 -0.287 3.863", "F -2.445 -0.879 2.708", "F 0.266 -0.664 -2.822", "F -2.049 -0.563 0.143", "O -1.473 0.853 -1.648", "O 0.044 2.825 -0.683", "O 2.018 1.181 0.218", "H 0.719 -0.995 -1.773", "H -1.779 0.118 -0.682", "H -0.938 1.627 -1.303", "H -0.833 0.314 -2.194", "H 0.389 3.390 -1.390", "H 0.822 2.294 -0.368", "H 2.910 1.351 -0.119", "H 1.769 0.298 -0.145"], "intermediate 1": ["O 1.156 1.770 -1.502", "Si 1.805 0.448 -0.885", "F 3.044 0.002 -1.791", "F 2.500 0.778 0.529", "O 0.802 -0.772 -0.619", "Si -0.335 -1.665 -1.439", "F -0.035 -3.214 -1.839", "F -1.783 -0.988 -1.792", "F 0.252 -1.160 -2.937", "F -2.022 1.664 1.203", "F -0.984 -2.202 0.040", "O -1.225 -0.405 2.080", "O 1.250 0.012 3.055", "O -1.440 1.960 -1.420", "H 0.148 1.879 -1.487", "H -1.146 -1.071 1.364", "H -1.687 1.878 -0.470", "H -0.304 -0.282 2.442", "H 1.653 -0.792 3.419", "H 1.814 0.253 2.300", "H -1.662 0.751 1.580", "H -1.800 1.157 -1.832"], "saddle 2": ["O -0.265 1.420 2.081", "Si -1.458 0.915 1.129", "F -2.737 0.694 2.069", "F -1.916 2.109 0.159", "O -1.088 -0.399 0.311", "Si -1.721 -1.466 -0.836", "F -0.212 -2.227 -0.876", "F -2.470 -2.626 0.031", "F -1.932 -1.965 -2.395", "F -3.059 -0.472 -1.027", "F -0.452 0.336 -2.359", "O 2.085 0.811 1.015", "O 1.898 -1.851 0.825", "O 1.207 1.805 -1.344", "H 0.670 1.236 1.779", "H 2.109 -0.186 0.959", "H 0.220 0.937 -1.913", "H 2.933 1.092 1.390", "H 2.644 -2.299 0.397", "H 1.136 -1.990 0.223", "H 0.820 2.668 -1.124", "H 1.588 1.458 -0.495"], "intermediate 2": ["O 2.398 1.049 -0.146", "Si 1.706 0.012 -1.177", "F 2.245 0.378 -2.652", "F 2.384 -1.426 -0.925", "O 0.136 -0.013 -1.093", "Si -1.246 -0.925 -1.677", "F -0.300 -1.751 -2.819", "F -1.620 0.297 -2.791", "F -2.214 -0.098 -0.464", "F -0.916 -2.161 -0.504", "F -2.631 -1.788 -2.142", "O 0.212 -1.580 1.828", "O 0.649 2.475 1.396", "O -1.117 0.568 1.731", "H 1.808 1.596 0.428", "H 1.007 2.809 2.236", "H -0.471 1.336 1.607", "H -0.054 -2.207 2.519", "H 0.304 3.257 0.932", "H -0.155 -1.936 0.983", "H -0.549 -0.291 1.885", "H -1.574 0.400 0.845"], "saddle 3": ["O 1.475 0.279 2.704", "Si 0.807 -0.905 1.860", "F 1.919 -1.654 0.973", "F 0.380 -2.066 2.889", "O -0.441 -0.442 0.973", "Si 0.402 1.384 -1.378", "F 0.854 2.335 -2.609", "F 0.805 -0.044 -2.181", "F -1.172 0.974 -1.510", "F 1.658 1.119 -0.365", "F -0.056 2.678 -0.395", "O -1.941 -2.183 -0.251", "O -1.009 -2.030 -2.801", "O 0.862 2.785 2.216", "H 1.237 1.240 2.521", "H -0.532 -2.821 -3.097", "H 0.133 3.091 2.779", "H -2.876 -1.926 -0.254", "H -0.319 -1.348 -2.671", "H -1.035 -1.109 0.497", "H 0.510 2.816 1.303", "H -1.660 -2.175 -1.202"], "the products' complex": ["O -0.318 2.118 -0.709", "Si 1.258 1.997 -1.004", "F 2.052 2.709 0.185", "F 1.645 2.879 -2.281", "O 1.823 0.502 -1.177", "Si -1.385 -1.646 -0.553", "F -2.791 -1.755 0.357", "F -0.885 -3.185 -0.109", "F 0.100 -1.424 -1.408", "F -1.783 -0.011 -0.944", "F -2.138 -2.195 -1.945", "O -1.052 1.354 2.011", "O 2.090 -1.092 1.247", "O -0.532 -1.012 0.973", "H -0.911 1.333 -0.852", "H 2.482 -1.971 1.123", "H -0.791 -0.118 1.355", "H -0.926 1.951 1.251", "H 2.376 -0.574 0.472", "H 1.190 -0.249 -1.329", "H 0.467 -1.097 1.051", "H -1.972 1.486 2.288"], "held point 1": ["O 1.659 -0.267 0.500", "Si 2.027 0.226 -0.940", "F 2.077 1.822 -1.059", "F 3.502 -0.214 -1.398", "O 1.066 -0.311 -2.142", "Si -0.278 -0.815 -2.804", "F 0.040 -1.940 -3.875", "F -1.287 -1.454 -1.767", "F -1.039 0.333 -3.581", "F -2.894 0.131 0.921", "F 0.443 -2.176 1.130", "O -1.274 -0.648 2.496", "O 0.627 1.278 2.492", "O -1.104 1.602 -0.611", "H 1.028 -1.301 0.811", "H -0.726 -1.332 2.037", "H -1.791 1.095 -0.133", "H -0.635 0.105 2.621", "H 1.228 1.271 3.252", "H 1.107 0.793 1.775", "H -2.196 -0.222 1.617", "H -1.579 2.023 -1.342"], "intermediate 3": ["O -0.577 3.316 -0.069", "Si 0.339 2.437 -1.048", "F 1.871 2.543 -0.587", "F 0.334 3.136 -2.488", "O -0.121 0.912 -1.129", "Si 0.300 -0.566 -1.774", "F -0.941 -1.307 -0.858", "F 1.531 0.131 -2.719", "F -0.472 -1.034 -3.136", "F -2.257 2.055 1.467", "F 0.187 -1.077 2.942", "O -1.888 -0.282 1.443", "O 1.397 -1.568 -1.010", "O 1.281 -2.595 1.446", "H -1.225 2.863 0.536", "H -2.077 0.996 1.449", "H -1.155 -0.525 2.059", "H 0.788 -3.430 1.393", "H 2.318 -1.445 -1.288", "H 1.295 -2.226 0.518", "H -1.587 -0.594 0.558", "H 0.660 -1.740 2.296"], "saddle 4": ["O -1.633 -2.034 -0.842", "Si -0.424 -1.321 -1.633", "F -1.027 -0.318 -2.735", "F 0.280 -2.454 -2.525", "O 0.605 -0.596 -0.677", "Si 1.892 0.515 -0.566", "F 3.145 -0.559 -0.570", "F 1.851 0.776 -2.219", "F 2.821 1.902 -0.409", "F 0.210 2.097 -0.650", "F -2.135 -0.710 1.299", "O -1.979 1.594 0.155", "O 1.587 0.577 1.141", "O -0.012 -0.722 2.470", "H -1.902 -1.592 0.017", "H -0.745 1.843 -0.296", "H -2.069 0.707 0.613", "H -2.607 1.580 -0.585", "H -0.943 -0.742 1.973", "H 2.076 1.252 1.633", "H 0.700 -0.159 1.871", "H 0.309 -1.638 2.535"], "intermediate 4": ["O -2.083 -1.527 -1.005", "Si -1.429 -0.145 -1.533", "F -2.435 1.064 -1.197", "F -1.479 -0.209 -3.136", "O 0.021 0.111 -0.971", "Si 1.283 1.286 -0.855", "F 2.127 0.212 0.207", "F 2.134 0.704 -2.177", "F 2.439 2.466 -0.508", "F 0.416 2.392 -1.792", "F -0.910 -2.209 1.306", "O 1.393 -2.215 0.808", "O 0.367 1.961 0.687", "O -1.114 0.400 2.153", "H -1.730 -1.879 -0.154", "H 1.657 -1.293 0.540", "H 1.572 -2.784 0.041", "H 0.168 -2.229 1.063", "H -1.087 -0.550 1.911", "H 0.931 2.465 1.296", "H -0.192 1.322 1.239", "H -2.046 0.658 2.076"], "saddle 5": ["O 0.990 1.246 2.086", "Si 1.078 1.738 0.565", "F 2.502 2.427 0.311", "F 0.055 2.959 0.390", "O 0.739 0.678 -0.593", "Si 1.567 -0.647 -1.265", "F 1.701 -2.286 -1.248", "F 2.657 -0.085 -2.334", "F 0.322 -0.799 -2.369", "F 2.622 -0.608 0.052", "F 0.493 -1.253 2.684", "O -2.758 -0.534 0.228", "O -0.494 -1.820 0.607", "O -1.862 1.155 -1.719", "H 0.841 0.298 2.336", "H -3.011 -0.022 1.012", "H -1.379 -1.352 0.486", "H -2.521 0.140 -0.460", "H 0.035 -1.551 1.772", "H -0.655 -2.769 0.491", "H -0.919 0.994 -1.511", "H -2.003 2.094 -1.521"], "intermediate 5": ["O 1.828 -0.295 2.008", "Si 1.795 -1.176 0.680", "F 3.230 -1.233 -0.014", "F 1.526 -2.699 1.097", "O 0.644 -0.816 -0.424", "Si 0.627 0.756 -1.562", "F 0.609 2.149 -2.478", "F 1.908 1.272 -0.590", "F 1.694 -0.035 -2.585", "F -0.467 1.452 -0.412", "F -0.685 0.064 -2.335", "O -1.484 -2.013 -0.201", "O 0.417 1.901 2.130", "O -2.820 0.233 0.312", "H 1.297 0.560 2.092", "H 0.014 1.877 1.237", "H -2.065 0.784 0.019", "H -2.123 -1.262 -0.035", "H -0.327 1.822 2.748", "H -0.301 -1.375 -0.375", "H -3.550 0.466 -0.282", "H -1.766 -2.434 -1.029"], "intermediate 6": ["O -2.284 0.609 -1.347", "Si -2.425 0.153 0.178", "F -3.167 1.294 1.023", "F -3.430 -1.089 0.267", "O -1.024 -0.214 0.853", "Si -0.190 -0.526 2.239", "F 0.318 0.739 3.122", "F -1.561 -0.678 3.182", "F 0.246 -2.053 2.580", "F 1.158 -1.544 -2.430", "F 1.834 -2.194 -0.338", "O 1.510 1.794 -0.036", "O 0.159 0.898 -2.257", "O 1.391 -0.395 1.331", "H -1.368 0.741 -1.743", "H 2.405 2.078 -0.276", "H 1.069 1.553 -0.888", "H 1.479 -1.860 -1.442", "H 0.540 -0.006 -2.402", "H 0.255 1.371 -3.098", "H 1.583 -1.146 0.666", "H 1.501 0.478 0.816"], "held point 2": ["O -1.745 -1.644 -0.486", "Si -2.119 -0.279 0.226", "F -1.913 0.998 -0.703", "F -3.674 -0.302 0.571", "O -1.321 0.028 1.598", "Si -0.624 -0.172 3.006", "F 0.576 0.831 3.218", "F -1.660 0.113 4.171", "F -0.099 -1.647 3.221", "F 1.113 -0.990 -3.131", "F 0.576 -2.176 -1.206", "O 1.263 1.895 0.095", "O 0.792 1.676 -2.604", "O 1.839 -0.748 0.783", "H -0.798 -1.880 -0.782", "H 0.436 2.194 0.502", "H 1.071 1.853 -0.874", "H 0.878 -1.532 -2.277", "H 0.924 0.731 -2.836", "H 1.452 2.156 -3.126", "H 1.404 -1.285 0.090", "H 1.629 0.182 0.544"], "saddle 6": ["O -0.241 2.111 -1.945", "Si -1.323 1.553 -0.913", "F -1.699 2.738 0.101", "F -2.711 1.259 -1.646", "O -0.882 0.302 0.034", "Si -0.632 -1.501 -0.583", "F -0.384 -3.051 -1.158", "F -2.295 -1.709 -0.485", "F -0.474 -1.965 1.038", "F 1.045 -1.165 -0.614", "F -0.783 -0.836 -2.132", "O -0.175 0.923 2.272", "O 1.365 -1.146 2.853", "O 1.951 0.729 -2.319", "H 0.616 1.610 -2.122", "H 0.885 -1.638 2.154", "H 1.761 -0.020 -1.712", "H -0.926 0.921 2.889", "H 2.275 -1.063 2.530", "H -0.568 0.560 1.106", "H 2.730 1.170 -1.947", "H 0.463 0.219 2.598"]}, "run_times": ["search by a learned potential (OrbMol-v2) plus a model of solvation, 3 runs (12 to 22 atoms): 138 to 1,043 s each on 16 vCPUs (AMD EPYC).", "convergence of saddles, with the descents to their ends, by B3LYP-D4 in C-PCM water, in PySCF, 14 runs (22 atoms): 299 to 1,122 s each on 8 vCPUs (AMD EPYC, Intel Xeon).", "relaxation of the lowest candidates by B3LYP-D4 in C-PCM water, in PySCF, 9 runs (22 atoms): 216 to 696 s each on 8 vCPUs (AMD EPYC, Intel Xeon).", "vibrations by B3LYP-D4 in C-PCM water, in PySCF, 17 runs (22 atoms): 593 to 1,228 s each on 16 vCPUs (AMD EPYC, Intel Xeon).", "def2-TZVPD single points in PySCF, in four functionals in SMD water, and in ωB97M-V also in C-PCM and a vacuum, 21 runs (22 atoms): 406 to 675 s each on 8 vCPUs (AMD EPYC, Intel Xeon).", "search by a learned potential (OrbMol-v2) plus a model of solvation, 4 runs (2 to 10 atoms): 11 to 264 s each on 4 vCPUs (AMD EPYC, Intel Xeon).", "relaxation of the lowest candidates by B3LYP-D4 in C-PCM water, in PySCF, 8 runs (2 to 12 atoms): 12 to 411 s each on 4 vCPUs (AMD EPYC, Intel Xeon).", "vibrations by B3LYP-D4 in C-PCM water, in PySCF, 7 runs (2 to 12 atoms): 7 to 189 s each on 4 vCPUs (AMD EPYC, Intel Xeon).", "def2-TZVPD single points in PySCF, in four functionals in SMD water, and in ωB97M-V also in C-PCM and a vacuum, 6 runs (2 to 12 atoms): 11 to 128 s each on 4 vCPUs (AMD EPYC, Intel Xeon)."]}